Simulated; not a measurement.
{"formula": "Sc3Pd4Ag", "space_group": "R-3m", "property": "orbital make-up of the electronic states", "method": {"name": "r²SCAN, with Löwdin's projections of the states", "program": "our DFT code", "known_error": "In our tests on 61 crystals, our DFT code and VASP agreed within 0.05 eV on a centre and 1 point on a share nine times in ten, but another choice of orbitals often changes a share by 10 to 60% of itself, and typically moves a centre by 0.1 eV, or by 0.3 for an early metal's d and 0.7 for a metal's p."}, "notes": ["Our DFT code projects the states on free atoms' orbitals, made orthogonal by Löwdin's method, and our own script averages over energy, so counts and shares are approximate.", "A shell's centre is the mean energy of the middle 80% of its filled states, over all its element's atoms, and its marks are the means around their 10% and 90% points. Its count includes its share of the bonds, so a formally empty shell has one too.", "Energies are from the Fermi level, and states are counted down to −12 eV, or −17 for Sc 3d. A shell may have gaps between its marks, so its centre is a mean and needn't be a level. Weight in a distant band can pull a mark far out, and the centre too.", "Densities of states are of both spins, and are converged to about 5%, except beside narrow peaks and in dips. Those at the Fermi level are averaged over about 0.1 eV, so beside a steep edge they take in its tail.", "The rest of the states lies in shells that aren't named, such as most elements' outer s, or in no orbital, as between the atoms. Most metals' empty p shells aren't projected on, so their neighbours' counts and shares take in part of that weight.", "The d shell of Sc is wide enough to take in part of the neighbours' states, so its weight in the filled states and at the Fermi level can be too high."], "values": {"filled_shells": {"Sc 3d": {"electrons_per_atom": 1.7, "centre_eV": -2.59, "lower_mark_eV": -4.8, "upper_mark_eV": -0.2}, "Pd 4d": {"electrons_per_atom": 9.3, "centre_eV": -3.49, "lower_mark_eV": -4.8, "upper_mark_eV": -2.4}, "Ag 4d": {"electrons_per_atom": 9.8, "centre_eV": -4.95, "lower_mark_eV": -5.6, "upper_mark_eV": -3.0}}, "states_at_the_fermi_level_per_eV_per_atom": 0.62, "mean_states_per_eV_per_atom_in_ranges_from_the_fermi_level": {"−1.5 to 0 eV": 0.39, "−0.3 to 0 eV": 0.56, "0 to 0.3 eV": 0.61, "0 to 1.5 eV": 0.77}, "shares_at_the_fermi_level_percent": {"Sc 3d": 54, "Pd 4d": 14, "Ag 4d": 1, "the rest": 31}, "states_at_the_fermi_level_per_eV_per_atom_of_its_element": {"Sc 3d": 0.88, "Pd 4d": 0.18, "Ag 4d": 0.065}}, "structure": {"cell": {"a": 4.615, "c": 22.419}, "sites": [["Sc", "3a", 0, 0, 0], ["Sc", "6c", 0, 0, 0.2422], ["Pd", "6c", 0, 0, 0.1183], ["Pd", "6c", 0, 0, 0.3714], ["Ag", "3b", 0, 0, 0.5]], "relaxed_in": "r²SCAN", "starting_structure": "a calculated one from the Alexandria database"}, "ground_state": {"method": "r²SCAN", "program": "our DFT code", "energy_above_hull_meV_per_atom": 20, "magnetic_order": "none"}, "notes_on_the_results": {"notes": ["Within 1.5 eV of the Fermi level the density of states, per eV and atom and averaged over about 0.1 eV, is highest (1.10) at +1.05 eV. Within 1.5 eV of the Fermi level it is lowest (0.25) at −1.30 eV."]}, "run_times": {"this_property": ["Our DFT code, r²SCAN single point with density of states (8 atoms, 9×9×9 k-mesh, 17×17×17 k-mesh for the density of states): 22 s on 16 vCPUs (AMD EPYC)."]}}